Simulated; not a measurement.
{"formula": "Cu2ZnO4", "space_group": "I4_1/a", "property": "elastic stiffness", "method": {"name": "r²SCAN, from the stresses under strains of about 1% with the atoms relaxed, at 0 K", "program": "dft", "known_error": "In our tests of r²SCAN on semiconductors and insulators without moments, the bulk modulus was typically 6% from the measured one (167 crystals), and the shear modulus 4%, mostly too high (57). The strained cells have tetrahedra with Blöchl's correction."}, "notes": ["The constants are the independent ones, in Voigt's notation, with x along a and y in the plane of a and b.", "The first three moduli are a polycrystal's, as Hill's means of Reuss's and Voigt's bounds, and they give the sound speeds and the Debye temperature. The hydrostatic bulk modulus is a single crystal's, in the limit of zero pressure. The minimum conductivity is Cahill's estimate of what vibrations alone would carry in the same solid fully disordered, at high temperature, and isn't the crystal's.", "An elastically stable crystal can still have unstable vibrations.", "The remaining notes are on the crystal's structure and ground state.", "The gap of an oxide of Zn, Cd, In or tetravalent Sn in r²SCAN is often half the real one."], "values": {"bulk_modulus_GPa": 165, "shear_modulus_GPa": 48.3, "young_modulus_GPa": 132, "poisson_ratio": 0.37, "elastically_stable": true, "elastic_constants_GPa": {"C11": 203, "C12": 109, "C13": 168, "C33": 274, "C44": 74.1, "C66": 34.9, "C16": -2.7}, "density_g_per_cm3": 5.97, "hydrostatic_bulk_modulus_GPa": 155, "bulk_modulus_bounds_GPa": [155, 175], "shear_modulus_bounds_GPa": [44.3, 52.3], "universal_anisotropy_index": 1.0, "bulk_over_shear_modulus": 3.41, "young_moduli_along_x_y_z_GPa": [99.6, 99.6, 93.6], "linear_compressibilities_along_x_y_z_per_TPa": [3.64, 3.64, -0.81], "longitudinal_sound_speed_km_per_s": 6.19, "transverse_sound_speed_km_per_s": 2.84, "mean_sound_speed_km_per_s": 3.2, "debye_temperature_K": 440, "minimum_lattice_thermal_conductivity_W_per_m_K": 1.4}, "structure": {"origin_choice": 2, "cell": {"a": 5.924, "c": 8.123}, "sites": [["Cu", "8c", 0, 0, 0], ["Zn", "4b", 0, 0.25, 0.625], ["O", "16f", 0.0654, 0.0016, 0.2213]], "relaxed_in": "r²SCAN", "starting_structure": "a calculated one from the Materials Project"}, "ground_state": {"method": "r²SCAN", "program": "dft", "energy_above_hull_meV_per_atom": 79, "magnetic_order": "none"}, "notes_on_the_results": {"notes": ["The remaining notes are on the crystal's structure and ground state.", "The crystal lies 79 meV per atom above another structure of this formula, one from the Materials Project in space group Fd-3m."]}, "run_times": {"this_property": ["r²SCAN relaxation in a fixed cell for the elastic constants, 5 runs (14 atoms, 12×12×12 k-mesh): from 15 s (1 step) to 68 s (6 steps) on 16 vCPUs, summing to 4.0 min.", "r²SCAN single point for the elastic constants (14 atoms, 12×12×12 k-mesh): 15 s on 16 vCPUs (Intel Xeon).", "Together these used 68 vCPU-minutes."]}}